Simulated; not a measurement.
{"formula": "Au2Se", "space_group": "Pn-3m", "property": "spin–orbit splittings at the band edges", "method": {"name": "r²SCAN with spin–orbit coupling", "program": "dft", "known_error": "In our tests on 11 semiconductors with no atom heavier than tellurium, r²SCAN's split-off energies were typically 5% under the measured ones (in Carrier and Wei, arXiv:cond-mat/0403409), while its gaps are usually too narrow, and its spin splittings have had only one test against measurement (Sakano et al., arXiv:1205.3005)."}, "notes": ["The bands, and so the gap, were made self-consistent with spin–orbit coupling, with no atom moved.", "The crystal has an inversion, which with time reversal keeps every level twofold, so no band's spins are split.", "The remaining notes are on the crystal's structure and ground state.", "The gap in r²SCAN+rVV10 is typically 20 to 30% too narrow, by our tests.", "With spin–orbit coupling a gap in r²SCAN+rVV10 is usually too narrow, so it needn't be nearer the real one than the gap without."], "caution": "The crystal's structure or ground state is in some doubt; see the notes after the results.", "values": {"r²SCAN_gap_without_the_coupling_eV": 2.18, "r²SCAN_gap_with_the_coupling_eV": 1.9, "valence_top_at": "Γ", "conduction_bottom_at": "Γ", "valence_split_off_energy_eV": 0.36, "valence_spin_splitting_meV": 0, "valence_spin_splitting_coefficient_α_eV_Å": 0, "conduction_spin_splitting_meV": 0, "conduction_spin_splitting_coefficient_α_eV_Å": 0}, "structure": {"origin_choice": 2, "cell": {"a": 5.503}, "sites": [["Au", "4b", 0, 0, 0], ["Se", "2a", 0.25, 0.25, 0.25]], "relaxed_in": "r²SCAN+rVV10", "starting_structure": "a calculated one from the Alexandria database"}, "ground_state": {"method": "r²SCAN+rVV10", "program": "dft", "energy_above_hull_meV_per_atom": 166, "magnetic_order": "none"}, "notes_on_the_results": {"notes": ["Without the coupling, the valence edge at Γ is a threefold level. With it, the edge there is twofold, counting spins, and a fourfold level lies 358 meV lower, which is the split-off energy. The coupling has the reverse of its sign in p orbitals, so papers often give this energy a minus sign.", "Without the coupling, the conduction edge isn't a threefold level that lies clear of the other bands, so it gets no split-off energy.", "The remaining notes are on the crystal's structure and ground state.", "Another structure of this formula, one built by analogy with a form of Ag₂Se, in space group Pnma, lies 38 meV per atom below the crystal."]}, "run_times": {"this_property": ["r²SCAN single point, 2 runs (6 atoms): 5 s (54 k-points) and 7 s (256 k-points) on 4 vCPUs (AMD EPYC).", "r²SCAN single point with band energies, 2 runs (6 atoms, 54 k-points): 5 s (bands at 2 k-points) and 7 s (bands at 36 k-points) on 4 vCPUs (AMD EPYC).", "r²SCAN+SOC single point with band energies (6 atoms, 54 k-points, with a search for the band edges over many further k-points): 6 s on 16 vCPUs (AMD EPYC).", "Together these used 3.2 vCPU-minutes."]}}